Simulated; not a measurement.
{"formula": "La2O2Se", "space_group": "I4/mmm", "property": "electric field gradients and quadrupole couplings", "method": {"name": "r²SCAN", "program": "dft", "known_error": "In our tests on 74 crystals, 83 quadrupole couplings of various elements lay typically 10% from the measured ones, and within 25% four times in five, though small ones can be far off."}, "notes": ["The gradients are for atoms at rest. Vzz is the tensor's principal value of largest size. A coupling is the size of eQVzz/h, for the isotope's tabulated quadrupole moment Q (Stone, IAEA, INDC(NDS)-0833, 2021).", "The remaining notes are on the crystal's structure and ground state.", "The gap in r²SCAN is typically 20 to 30% too narrow, by our tests."], "structure": {"cell": {"a": 4.024, "c": 12.777}, "sites": [["La", "4e", 0, 0, 0.3473], ["O", "4d", 0, 0.5, 0.25], ["Se", "2a", 0, 0, 0]], "relaxed_in": "r²SCAN", "starting_structure": "a calculated one from the Alexandria database"}, "values": {"sites": {"La": {"Vzz_1e21_V_per_m2": 9.36, "asymmetry": 0.0, "Vzz_axis": "along c", "isotope": "139La", "quadrupole_coupling_size_MHz": 46.6, "highest_NQR_line_MHz": 9.99}, "O": {"Vzz_1e21_V_per_m2": 0.8, "asymmetry": 0.0, "isotope": "17O", "quadrupole_coupling_size_MHz": 0.492, "highest_NQR_line_MHz": 0.148}, "Se": {"Vzz_1e21_V_per_m2": -1.89, "asymmetry": 0.0}}}, "ground_state": {"method": "r²SCAN", "program": "dft", "energy_above_hull_meV_per_atom": 0, "magnetic_order": "none"}, "run_times": {"this_property": ["r²SCAN single point with electric field gradients (5 atoms, 400 k-points): 6 s on 4 vCPUs (AMD EPYC)."]}}